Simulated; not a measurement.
{"formula": "BaSr2MnCl8", "space_group": "P2/m", "property": "Bader charges", "method": {"name": "r²SCAN+U+rVV10 (U = 1.7 eV on Mn), with Bader's analysis of the density", "program": "our DFT code", "known_error": "In our tests on over 100 crystals, our DFT code's and VASP's mean charges of an element differed by 0.01 e in the median, and by about 0.3 e at most, in perchlorates, where our DFT code's match a calculation with all the electrons."}, "notes": ["A Bader charge is not an oxidation state: in a salt it's usually smaller, and in an alloy it also counts how the atoms share the space.", "Our own script averages the atoms' charges, and gives any maximum of the density on a bond between two like atoms of a non-metal or metalloid to those atoms.", "The remaining notes are on the crystal's structure and ground state.", "In our tests on five chlorides and bromides, the gap in r²SCAN with a U was up to 1.5 eV too narrow.", "r²SCAN+U+rVV10 can choose the wrong magnetic order, or give one to a crystal that really has none."], "caution": "The crystal's structure or ground state is in some doubt; see the notes after the results.", "values": {"mean_charges_e": {"Ba": 1.63, "Sr": 1.64, "Mn": 1.48, "Cl": -0.8}, "mean_basin_volumes_Å3": {"Ba": 27.5, "Sr": 19.1, "Mn": 11.7, "Cl": 34.5}}, "structure": {"cell": {"a": 6.484, "b": 8.761, "c": 6.348, "beta": 89.87}, "sites": [["Ba", "1a", 0, 0, 0], ["Sr", "2l", 0.5, 0.2651, 0.5], ["Mn", "1b", 0, 0.5, 0], ["Cl", "2m", 0.2562, 0, 0.6052], ["Cl", "2n", 0.2325, 0.5, 0.667], ["Cl", "4o", 0.2345, 0.2874, 0.1373]], "relaxed_in": "r²SCAN+U+rVV10 (U = 1.7 eV on Mn)", "starting_structure": "a calculated one from the Alexandria database"}, "ground_state": {"method": "r²SCAN+U+rVV10", "program": "our DFT code", "energy_above_hull_meV_per_atom": 98, "magnetic_order": "ferromagnetic", "kind_of_order_is_decided_in_this_method": false}, "notes_on_the_results": {"notes": ["The remaining notes are on the crystal's structure and ground state.", "The magnetic order is undecided, since the lowest states are too close to rank with confidence.", "The gap depends on the order: in r²SCAN+U+rVV10 and on the same k-points, another state, with opposed spins and no net moment, has a gap that is 0.19 eV wider."]}, "run_times": {"this_property": ["Our DFT code, r²SCAN+U+rVV10 single point with Bader charges (12 atoms, 108 k-points, spin-polarised): 21 s on 16 vCPUs (AMD EPYC)."]}}